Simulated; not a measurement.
{"formula": "RbFeNpN3", "space_group": "P-1", "property": "Bader charges", "method": {"name": "r²SCAN, with Bader's analysis of the density", "program": "our DFT code", "known_error": "In our tests on over 100 crystals, our DFT code's and VASP's mean charges of an element differed by 0.01 e in the median, and by about 0.3 e at most, in perchlorates, where our DFT code's match a calculation with all the electrons."}, "notes": ["A Bader charge is not an oxidation state: in a salt it's usually smaller, and in an alloy it also counts how the atoms share the space.", "Our own script averages the atoms' charges, and gives any maximum of the density on a bond between two like atoms of a non-metal or metalloid to those atoms.", "The values leave out spin–orbit coupling.", "The remaining notes are on the crystal's structure and ground state.", "A partly filled 5f shell has several states in r²SCAN, and a calculation can end in one that is up to 0.1 eV per atom above the lowest, with another gap and another ranking of the magnetic orders. An order of the 5f electrons can distort a crystal far more here than it really does: in our tests it strained a cubic one by 3.5%.", "The ground state's moments on neptunium are the spins alone, without the orbital moments that spin–orbit coupling brings. The real moments on neptunium, and their order, may be quite different, or they may vanish.", "r²SCAN puts the filled 5f levels of neptunium too high and the empty ones too low, so the real gap may be much wider than r²SCAN's.", "r²SCAN can choose the wrong magnetic order, or give one to a crystal that really has none."], "values": {"mean_charges_e": {"Rb": 0.82, "Fe": 1.21, "Np": 2.22, "N": -1.42}, "mean_basin_volumes_Å3": {"Rb": 27.0, "Fe": 10.3, "Np": 17.6, "N": 17.2}}, "structure": {"cell": {"a": 3.488, "b": 7.984, "c": 8.316, "alpha": 73.41, "beta": 89.02, "gamma": 86.88}, "sites": [["Rb", "2i", 0.2354, 0.2021, 0.2724], ["Fe", "2i", 0.2284, 0.0845, 0.9041], ["Np", "2i", 0.2709, 0.6599, 0.3438], ["N", "2i", 0.1864, 0.168, 0.6626], ["N", "2i", 0.2703, 0.8455, 0.046], ["N", "2i", 0.2871, 0.515, 0.6362]], "relaxed_in": "r²SCAN", "starting_structure": "a calculated one from the Alexandria database"}, "ground_state": {"method": "r²SCAN", "program": "our DFT code", "energy_above_hull_meV_per_atom": 12, "magnetic_order": "antiferromagnetic"}, "notes_on_the_results": {"notes": ["The basins leave out 4% of the cell, where the density is under 0.001 electrons per bohr³.", "The remaining notes are on the crystal's structure and ground state.", "The crystal's relaxation began in space group P2_1/m with 12 atoms in the primitive cell, and didn't keep that symmetry."]}, "run_times": {"this_property": ["Our DFT code, r²SCAN single point with Bader charges (24 atoms, 96 k-points, spin-polarised): 3.2 min on 16 vCPUs (Intel Xeon)."]}}